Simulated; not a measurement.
{"formula": "BaAuF", "space_group": "Cmcm", "property": "plasma frequency and Fermi velocity", "method": {"name": "r²SCAN+rVV10", "program": "The DFT code and BoltzTraP2 26.3.1", "known_error": "In our tests on 28 metals, its plasma frequencies missed the measured ones by 13% in the median and were mostly too high, most of all in the magnets Fe and FeSn, at 1.7 and 2.6 times the measured."}, "notes": ["BoltzTraP2 interpolated the bands from 12600 irreducible k-points. The sums over the Fermi surface are at 300 K, without spin–orbit coupling. The plasma frequency is Drude's, unscreened. All electrons are taken to have one mean free path λ, which isn't calculated. Correlations that make electrons heavier are left out.", "The remaining notes are on the crystal's structure and ground state.", "The ground state's two gaps alone don't show whether spin–orbit coupling has inverted the bands."], "caution": "Some of these results are doubtful; see the notes after them.", "values": {"plasma_frequency_eV": 0.48, "rms_fermi_velocity_1e5_m_per_s": 2.1, "resistivity_times_mean_free_path_1e-16_ohm_m2": 481, "lowest_plasma_frequency_eV": 0.3, "highest_plasma_frequency_eV": 0.58, "resistivity_times_mean_free_path_along_best_axis_1e-16_ohm_m2": 360, "resistivity_times_mean_free_path_along_worst_axis_1e-16_ohm_m2": 881}, "structure": {"cell": {"a": 4.235, "b": 14.663, "c": 4.616}, "sites": [["Ba", "4c", 0, 0.1517, 0.25], ["Au", "4c", 0, 0.4487, 0.25], ["F", "4c", 0, 0.7545, 0.25]], "relaxed_in": "r²SCAN+rVV10", "starting_structure": "a calculated one from the Alexandria database"}, "ground_state": {"method": "r²SCAN+rVV10", "program": "dft", "energy_above_hull_meV_per_atom": 87, "magnetic_order": "none"}, "notes_on_the_results": {"notes": ["The plasma frequency is 0.58 eV along a, 0.52 along c and 0.30 along b, with a root mean square of 0.48. On their own k-mesh, these sums have 0.048 states per eV and atom at the Fermi level.", "The resistivity times λ is 360 × 10⁻¹⁶ Ω m² along a, 431 along c and 881 along b, with a harmonic mean of 481.", "In this method it has few carriers, whose number rests on a slight overlap of the bands, so these figures are only rough.", "The remaining notes are on the crystal's structure and ground state.", "The ground state's bands, in r²SCAN+rVV10, touch or overlap only slightly, and that functional can close a real gap."]}, "run_times": {"this_property": ["r²SCAN+rVV10 single point with band energies (6 atoms, 200 k-points, bands at 99 k-points): 18 s on 4 vCPUs (AMD EPYC).", "r²SCAN+rVV10 single point with band energies, 18 runs (6 atoms, 200 k-points): from 8 s (bands at 268 k-points) to 25 s (bands at 1,800 k-points) on 16 vCPUs, summing to 4.6 min.", "BoltzTraP2, band interpolation and Boltzmann transport, 4 runs (6 atoms, 2 bands): from 2 s (99 irreducible k-points) to 13 s (1,708 irreducible k-points) on 4 vCPUs (AMD EPYC), summing to 20 s.", "BoltzTraP2, band interpolation and Boltzmann transport, 2 runs (6 atoms, 2 bands): 64 s (4,587 irreducible k-points) and 10 min (12,600 irreducible k-points) on 32 vCPUs (Intel Xeon).", "Together these used 7.3 vCPU-hours."]}}